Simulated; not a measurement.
{"formula": "PbHfGeO5", "space_group": "C2/c", "property": "orbital make-up of the electronic states", "method": {"name": "r²SCAN, with Löwdin's projections of the states", "program": "our DFT code", "known_error": "In our tests on 61 crystals, our DFT code and VASP agreed within 0.05 eV on a centre and 1 point on a share nine times in ten, but another choice of orbitals often changes a share by 10 to 60% of itself, and typically moves a centre by 0.1 eV, or by 0.3 for an early metal's d and 0.7 for a metal's p."}, "notes": ["Our DFT code projects the states on free atoms' orbitals, made orthogonal by Löwdin's method, and our own script averages over energy, so counts and shares are approximate.", "A shell's centre is the mean energy of the middle 80% of its filled states, over all its element's atoms, and its marks are the means around their 10% and 90% points. Its count includes its share of the bonds, so a formally empty shell has one too.", "What a shell has below the lowest energy that is counted, as in the 2s bands of N, O and F, is left out, so its count can be short.", "Energies are from the valence-band top, and states are counted down to −12 eV, or −17 for Pb 6s and Ge 4s. A shell may have gaps between its marks, so its centre is a mean and needn't be a level. Weight in a distant band can pull a mark far out, and the centre too.", "The shares of the highest filled and the lowest empty state are means over any states that are degenerate with them. Those within 0.3 eV can differ, since a flatter band nearby can outweigh that state.", "The rest of the states lies in shells that aren't named, such as most elements' outer s, or in no orbital, as between the atoms. Most metals' empty p shells aren't projected on, so their neighbours' counts and shares take in part of that weight.", "These states are calculated without spin–orbit coupling, which would split Hf 5d and Pb 6p.", "The remaining notes are on the crystal's structure and ground state.", "The gap in r²SCAN is typically 20 to 30% too narrow, by our tests.", "With spin–orbit coupling a gap in r²SCAN is usually too narrow, so it needn't be nearer the real one than the gap without."], "structure": {"cell": {"a": 7.032, "b": 9.385, "c": 7.572, "beta": 114.18}, "sites": [["Pb", "4e", 0, 0.3213, 0.25], ["Hf", "4a", 0, 0, 0], ["Ge", "4e", 0, 0.6828, 0.25], ["O", "4e", 0, 0.0743, 0.25], ["O", "8f", 0.0988, 0.208, 0.6154], ["O", "8f", 0.193, 0.4279, 0.9126]], "relaxed_in": "r²SCAN", "starting_structure": "a calculated one from the Alexandria database"}, "values": {"filled_shells": {"Pb 6s": {"electrons_per_atom": 1.9, "centre_eV": -5.3, "lower_mark_eV": -7.4, "upper_mark_eV": -0.5}, "Pb 6p": {"electrons_per_atom": 0.8, "centre_eV": -3.24, "lower_mark_eV": -4.9, "upper_mark_eV": -1.7}, "Hf 5d": {"electrons_per_atom": 1.7, "centre_eV": -3.66, "lower_mark_eV": -6.2, "upper_mark_eV": -1.6}, "Ge 4s": {"electrons_per_atom": 0.5, "centre_eV": -7.49, "lower_mark_eV": -7.9, "upper_mark_eV": -6.3}, "Ge 4p": {"electrons_per_atom": 1.0, "centre_eV": -4.56, "lower_mark_eV": -5.5, "upper_mark_eV": -2.8}, "O 2p": {"electrons_per_atom": 5.0, "centre_eV": -2.73, "lower_mark_eV": -5.6, "upper_mark_eV": -1.1}}, "shares_within_0.3_eV_of_the_valence_band_top_percent": {"O 2p": 72, "Pb 6s": 23, "Pb 6p": 2, "Hf 5d": 1, "the rest": 2}, "shares_within_0.3_eV_of_the_conduction_band_bottom_percent": {"Pb 6p": 67, "O 2p": 9, "Ge 4s": 4, "Hf 5d": 4, "Pb 6s": 1, "Ge 4p": 1, "the rest": 14}, "shares_of_the_highest_filled_state_percent": {"O 2p": 73, "Pb 6s": 24, "Pb 6p": 2, "the rest": 2}, "shares_of_the_lowest_empty_state_percent": {"Pb 6p": 68, "O 2p": 7, "Hf 5d": 5, "Ge 4s": 4, "Pb 6s": 1, "the rest": 14}}, "ground_state": {"method": "r²SCAN", "program": "our DFT code", "energy_above_hull_meV_per_atom": 12, "magnetic_order": "none"}, "run_times": {"this_property": ["Our DFT code, r²SCAN single point with density of states (16 atoms, 100 k-points, 968-point k-mesh for the density of states): 56 s on 16 vCPUs (Intel Xeon)."]}}